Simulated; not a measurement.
{"formula": "Fe2Pd8Cu", "space_group": "C2/m", "property": "plasma frequency and Fermi velocity", "method": {"name": "r²SCAN", "program": "The DFT code and BoltzTraP2 26.3.1", "known_error": "In our tests on 28 metals, its plasma frequencies missed the measured ones by 13% in the median and were mostly too high, most of all in the magnets Fe and FeSn, at 1.7 and 2.6 times the measured."}, "notes": ["BoltzTraP2 interpolated the bands from 8769 irreducible k-points. The sums over the Fermi surface are at 300 K, without spin–orbit coupling. The plasma frequency is Drude's, unscreened. All electrons are taken to have one mean free path λ, which isn't calculated. Correlations that make electrons heavier are left out.", "These are the figures of the magnetic order that is given, and can change much with that order.", "The remaining notes are on the crystal's structure and ground state.", "r²SCAN puts the magnetic metals Cr, Fe and Co too low in energy beside many of their compounds, so one that has been made can seem unstable, most of all where that element is among its competing phases.", "r²SCAN can give a metal moments that are too large, or that the real one lacks, and can choose the wrong order."], "structure": {"cell": {"a": 13.646, "b": 3.938, "c": 6.12, "beta": 106.8}, "sites": [["Fe", "4i", 0.2768, 0, 0.3491], ["Pd", "4i", 0.0993, 0, 0.4597], ["Pd", "4i", 0.1788, 0, 0.9185], ["Pd", "4i", 0.3546, 0, 0.7978], ["Pd", "4i", 0.4559, 0, 0.2676], ["Cu", "2a", 0, 0, 0]], "relaxed_in": "r²SCAN", "starting_structure": "a calculated one from the Alexandria database"}, "values": {"plasma_frequency_eV": 4.25, "rms_fermi_velocity_1e5_m_per_s": 3.99, "resistivity_times_mean_free_path_1e-16_ohm_m2": 15.6, "lowest_plasma_frequency_eV": 3.91, "highest_plasma_frequency_eV": 4.77, "resistivity_times_mean_free_path_along_best_axis_1e-16_ohm_m2": 13.8, "resistivity_times_mean_free_path_along_worst_axis_1e-16_ohm_m2": 18.0, "spin_polarisation_of_current_percent": 63}, "ground_state": {"method": "r²SCAN", "program": "dft", "energy_above_hull_meV_per_atom": 27, "magnetic_order": "ferromagnetic"}, "notes_on_the_results": {"notes": ["The plasma frequency is 4.77 eV at 29° from the normal to the ab plane, 4.03 along b and 3.91 at 8° from [10−1], with a root mean square of 4.25.", "The resistivity times λ is 13.8 × 10⁻¹⁶ Ω m² at 30° from the normal to the ab plane, 15.4 along b and 18.0 at 9° from [10−1], with a harmonic mean of 15.6.", "The mean plasma frequency is 3.84 eV for the majority spin and 1.82 eV for the minority spin, which add in squares. In these sums the two spins have 0.10 and 0.52 states per eV and atom, with root-mean-square velocities of 8.81 and 1.87 × 10⁵ m/s. With one relaxation time, the current's spin polarisation is 63%, in favour of the majority spin."]}, "run_times": {"this_property": ["r²SCAN single point with band energies, 44 runs (11 atoms, 588 k-points, spin-polarised): from 34 s (bands at 192 k-points) to 67 s (bands at 320 k-points) on 16 vCPUs (AMD EPYC), summing to 36 min.", "BoltzTraP2, band interpolation and Boltzmann transport, 4 runs (11 atoms, 14 bands): from 27 s (128 irreducible k-points) to 99 s (2,974 irreducible k-points) on 4 vCPUs (AMD EPYC), summing to 3.2 min.", "BoltzTraP2, band interpolation and Boltzmann transport (11 atoms, 15 bands, 8,769 irreducible k-points): 5.0 min on 32 vCPUs (AMD EPYC).", "Together these used 12 vCPU-hours."]}}